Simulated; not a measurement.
{"property": "migration barrier of a dopant or an impurity", "host": "NiSi2", "host_structure": "fluorite-type", "guest": "Ge", "defect": "Ge on a site of Si, paired with a vacancy of Si", "definition": "The highest point of the lowest path that was found on which the guest can travel without end in at least one direction, counted from the defect's lowest form (a form is a relaxed local minimum). As for diffusion in equilibrium, the path needn't pass through that form, though a guest that starts there has to get out of it first. Only paths on which the vacancy stays within 3.9 Å of the guest's site count, so the path has any way that the vacancy needs round the guest as well as their exchange. At most one host atom may be on a site of another element, and it has to stay near the guest. It leaves out the energy to form the vacancy.", "method": "Plane-wave PAW DFT in our DFT code, on the host's r²SCAN lattice, with the supercell fixed and all atoms free. Forms were relaxed from many starts and joined by climbing-image elastic bands, in r²SCAN at 420 eV, in 96 sites with 2×2×2 k-points. In all it took 14 relaxations and 23 bands in r²SCAN. r²SCAN's barrier is from single points on the deciding structures, at 520 eV with 4×4×4 k-points. It has no spin polarisation. There is no zero-point, thermal, spin–orbit or added dispersion term.", "known_errors": "r²SCAN missed 10 measured activation energies of solutes in Cu and Al by 0.23 eV on average (at worst 0.56 too low). No other host was checked. The search can miss a lower form or path. A second one, with other random starts and twice the effort, moved 3 of 97 barriers by over 0.1 eV. VASP, on the same structures, came within 0.02 eV of 18 r²SCAN barriers of closed-shell defects in hosts with a gap, on average, and 0.11 at worst.", "migration_barrier_eV": {"r2SCAN": 1.42}, "r2SCAN_barrier_is_for_travel": "in all three dimensions", "highest_hop_in_which_the_guest_moves": {"top_over_the_lowest_form_eV": {"r2SCAN": 1.01}, "top_over_its_own_lower_end_in_r2SCAN_as_relaxed_eV": 1.06}, "directions": {"about": "These are r²SCAN's as relaxed, and those by extent count from form A. Directions and planes are in the conventional cell, and stand for their equivalents, which together may span more dimensions than one path does. All but the lowest had a lighter search, and so are upper bounds.", "r2SCAN_barriers_by_extent_of_travel_eV": {"in all three dimensions": 1.45}}, "path": {"about": "Structures and energies here are r²SCAN's as relaxed, before the final single points, and energies count from form A. A letter stands for all of a form's copies by symmetry, and a hop may be taken either way. Up to five of the lowest forms are listed, with those on the path. Other atoms than those named may lie well off their sites.", "forms": {"A": {"r2SCAN_energy_eV": 0.0, "is": "Ge on a site of Si, with a site of Si empty 2.7 Å from its own. Nearest to the guest are 4 Ni at 2.36 to 2.46 Å and 5 Si at 2.72 to 2.84 Å."}, "B": {"r2SCAN_energy_eV": 0.22, "is": "Ge on a site of Si, with a site of Si empty 3.8 Å from its own. Nearest to the guest are 4 Ni at 2.35 to 2.40 Å and 6 Si at 2.72 to 2.73 Å."}, "C": {"r2SCAN_energy_eV": 0.84, "is": "Ge 0.3 Å from a site of Si, with a site of Ni empty 2.3 Å from its own, and a host atom on another element's site. Nearest to the guest are 4 Ni at 2.40 to 2.52 Å, 2 Si at 2.59 Å and 3 Si at 2.84 to 2.98 Å."}, "D": {"r2SCAN_energy_eV": 0.91, "is": "Ge on a site of Si, with a site of Ni empty 2.3 Å from its own, and a host atom on another element's site. Nearest to the guest are 3 Ni at 2.44 to 2.46 Å, 3 Si at 2.56 to 2.59 Å and 3 Si at 2.83 Å."}, "E": {"r2SCAN_energy_eV": 1.64, "is": "Ge on a site of Ni, with a site of Si empty 2.3 Å from its own, and a host atom on another element's site. Nearest to the guest are 6 Si at 2.41 to 2.56 Å and 1 Ni at 2.42 Å."}}, "hops": [{"hop": 1, "between": ["B", "A"], "largest_moves": "Si by 2.5 Å", "r2SCAN_energies_along_it_eV": [0.22, 0.5, 1.09, 1.45, 1.22, 0.69, 0.18, 0.0], "is_the_highest": true}, {"hop": 2, "between": ["A", "A"], "largest_moves": "Ge by 2.4 Å", "r2SCAN_energies_along_it_eV": [0.0, 0.22, 0.75, 1.06, 0.81, 0.2, 0.0]}], "a_sequence_of_hops_that_repeats": [1, 1, 2], "at_the_highest_saddle": "Nearest to the guest are 4 Ni at 2.36 to 2.44 Å and 5 Si at 2.70 to 2.77 Å."}, "r2SCAN_as_relaxed_by_sites_in_the_supercell_eV": {"96": 1.45}, "structures": {"about": "The cells are the host's r²SCAN ones. The atoms are those within 4.5 Å of the guest, in Å from it, as r²SCAN relaxed them. The saddle needn't lie beside the lowest form.", "space_group": "Fm-3m (225)", "conventional_cell_ang": [[5.386, 0.0, 0.0], [0.0, 5.386, 0.0], [0.0, 0.0, 5.386]], "supercell_ang": [[0.0, 0.0, 10.772], [10.772, 0.0, 0.0], [0.0, 10.772, 0.0]], "lowest_form": ["Ge 0.00 0.00 0.00", "Ni 1.45 -1.45 1.17", "Ni -1.45 1.45 1.17", "Ni 1.37 1.37 -1.51", "Ni -1.37 -1.37 -1.51", "Si -0.01 2.72 -0.14", "Si -2.72 0.01 -0.14", "Si 0.01 -2.72 -0.14", "Si 2.72 -0.01 -0.14", "Si 0.00 0.00 -2.84", "Si -2.63 0.01 2.55", "Si 0.01 -2.63 2.55", "Si -0.01 2.63 2.55", "Si 2.63 -0.01 2.55", "Si 2.69 2.69 -0.14", "Si -2.69 -2.69 -0.14", "Si -2.73 2.73 -0.18", "Si 2.73 -2.73 -0.18", "Si 0.00 -2.70 -2.84", "Si 0.00 2.69 -2.84", "Si -2.70 0.00 -2.84", "Si 2.70 0.00 -2.84", "Ni 1.40 1.39 3.94", "Ni -1.40 -1.40 3.94", "Ni 1.35 4.06 1.20", "Ni 4.06 1.35 1.20", "Ni -4.06 -1.35 1.20", "Ni -1.35 -4.06 1.20"], "highest_saddle": ["Ge 0.00 0.00 0.00", "Ni 1.13 1.42 -1.51", "Ni 1.23 -1.43 1.44", "Ni -1.45 1.39 1.37", "Ni -1.47 -1.38 -1.38", "Si -0.09 -2.70 0.01", "Si -0.07 0.02 2.71", "Si -0.13 -0.01 -2.75", "Si -2.76 0.01 0.00", "Si -0.05 2.77 -0.01", "Si 2.87 1.36 -0.27", "Si 2.61 -2.62 0.01", "Si 2.61 -0.01 2.67", "Si 2.58 0.03 -2.70", "Si -0.08 -2.68 -2.70", "Si -0.07 2.72 2.68", "Si -0.12 -2.70 2.73", "Si -2.79 0.02 -2.69", "Si -2.78 0.03 2.70", "Si -2.79 -2.68 0.00", "Si -2.76 2.73 0.00", "Si -0.15 2.77 -2.74", "Ni 3.97 -1.28 -1.37", "Ni 1.27 -4.02 -1.36", "Ni 1.26 1.37 4.05", "Ni 1.25 -1.34 -4.07", "Ni -1.47 -4.03 1.36"]}, "warnings_in_any_run_including_those_set_aside": {"cutoff_below_recommended": "The cutoff of 420 eV is below the recommended 500 eV.", "neb_end_point": "The first end point is at least 0.198 eV higher than another geometry on the same side of the energy maximum, so the barrier from this end point is underestimated."}, "run_times": ["a stretch of the search, which is many r²SCAN relaxations and elastic bands, in our DFT code, 2 runs (95 atoms): 2,654 to 5,311 s each on 16 vCPUs (AMD EPYC).", "r²SCAN single point, at the higher cutoff and on the finer mesh, in our DFT code, 4 runs (95 atoms): 153 to 232 s each on 16 vCPUs (AMD EPYC)."]}